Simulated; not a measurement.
{"formula": "CsBi2", "space_group": "Fd-3m", "property": "sound speeds, the Debye temperature, and rough estimates of the thermal conductivity", "method": {"name": "Christoffel's equation for sound, starting from the crystal as relaxed in revPBE", "program": "dft", "run_in": "revPBE", "by_quantity": ["Debye temperature, longitudinal speed of sound, transverse speed of sound: revPBE, from the elastic constants"], "in_general": "The elastic constants, from strained cells in the ground state's own method, give the speeds and the Debye temperature. Cahill's model gives the conductivity of a glass, and Slack's formula a rough one for the crystal, with no scattering calculated and the anharmonicity guessed from Poisson's ratio. In our test on 51 measured crystals, with r²SCAN's elastic constants, Slack's was typically off by a factor of 2.6, either way. The ground state's own program gives the stresses. Our own scripts fit the elastic constants to them, and apply the published formulas."}, "values": {"longitudinal_sound_speed_of_a_polycrystal_in_km/s": 2.2, "shear_sound_speed_of_a_polycrystal_in_km/s": 1.12, "Debye_mean_of_the_sound_speeds_in_km/s": 1.26, "highest_sound_speed_in_any_direction_in_km/s": 2.25, "lowest_sound_speed_in_any_direction_in_km/s": 1.08, "acoustic_impedance_of_a_polycrystal_in_MRayl": 16.3, "Debye_temperature_from_the_elastic_constants_in_K": 108, "least_lattice_thermal_conductivity_at_300_K_by_Cahill's_model_in_W/(m_K)": 0.21, "lattice_thermal_conductivity_at_300_K_by_Slack's_formula_in_W/(m_K)": null}, "structure": {"origin_choice": 2, "cell": {"a": 9.973}, "sites": [["Cs", "8a", 0.125, 0.125, 0.125], ["Bi", "16d", 0.5, 0.5, 0.5]], "relaxed_in": "revPBE", "starting_structure": "a calculated one from the Materials Project"}, "notes_on_the_results": {"notes": ["Sound, from the elastic constants by the DFT code's revPBE: in a polycrystal 2.20 km/s lengthwise and 1.12 in shear, from a bulk modulus of 23.4 GPa, a shear modulus of 9.3 GPa and a density of 7.38 g/cm³. Its acoustic impedance is 16.3 MRayl.", "The three waves' speeds in km/s are 2.25, 1.08 and 1.08 along a. Over all directions they range from 1.08 to 2.25.", "Debye temperature: 108 K, from a mean speed of 1.26 km/s, which is over the single crystal's directions and weights the slowest waves most.", "Cahill's model gives 0.21 W/(m K) at 300 K for the conductivity that its lattice would have as a glass, which is roughly the least that it could have.", "In revPBE it is a metal, whose electrons carry and scatter heat, so Slack's estimate is left out."]}, "run_times": {"this_calculation": ["revPBE relaxation in a fixed cell for the elastic constants, 2 runs (6 atoms, 10×10×10 k-mesh, 3 steps): 24 s each on 16 vCPUs (AMD EPYC)."]}}